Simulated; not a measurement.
{"formula": "Ca3Pd4Si4", "space_group": "I-43m", "property": "relaxed structure and formation energy", "method": {"name": "r²SCAN", "program": "dft", "known_error": "On alloys and other crystals with few anions or none in our tests, it missed measured formation enthalpies by 0.05 eV per atom and volumes by 1.5% on average. Its competing phases and elements may have used any of our builds. Put on one zero, their energies agreed within 0.13 meV per atom in nine of ten, but about one magnetic run in fifty ended in another state."}, "notes": ["A learned potential took the relaxation's first steps, and DFT finished it. No distortion of lower symmetry was looked for, except any that an order of spins or orbitals brings, so the crystal may be unstable against one.", "The hull is built from a list of measured and predicted phases of these elements, in the same method. Most of those were relaxed by a learned potential and then loosely by DFT, which in a few left the potential's cell as it was.", "In our tests the cohesive energies of 22 transition metals missed by 0.4 eV per atom on average, and a compound carries its elements' errors in proportion.", "The states at the Fermi level are averaged over about 0.1 eV.", "The formation energy is relative to fcc Ca, fcc Pd (ferromagnetic in r²SCAN, unlike the real metal; the moments lower that metal by about 10 meV per Pd atom) and diamond Si."], "values": {"formation_energy_eV_per_atom": -0.742, "energy_above_hull_meV_per_atom": 89, "cohesive_energy_eV_per_atom": 4.5, "band_gap_eV": 0.0, "states_at_fermi_level_per_eV_per_atom": 0.44, "unenhanced_sommerfeld_coefficient_mJ_per_K2_per_mol_of_atoms": 1.03, "density_g_per_cm3": 5.11, "volume_Å3_per_atom": 19.46, "magnetic_order": "none", "dimensions_of_bonding": 3, "is_polar": false, "nearest_neighbours_Å": {"Pd–Si": 2.3, "Ca–Si": 3.08}, "neighbours": {"Ca": "8 Si (4 at 3.08 and 4 at 3.66 Å), 4 Pd at 3.09 Å and 4 Ca at 3.77 Å", "Pd": "4 Si (1 at 2.30 and 3 at 2.48 Å), 3 Pd at 3.03 Å and 3 Ca at 3.09 Å", "Si": "4 Pd (1 at 2.30 and 3 at 2.48 Å) and 6 Ca (3 at 3.08 and 3 at 3.66 Å)"}, "shortest_distances_of_other_pairs_Å": {"Si–Si": 3.88}, "lowest_mixture_of_other_formulas": [{"formula": "Ca5Pd6Si6", "space_group": "Im-3m", "share_of_atoms": 0.773, "formation_energy_eV_per_atom": -0.836, "structure_is_by_analogy": true}, {"formula": "CaPd2Si2", "space_group": "I4/mmm", "share_of_atoms": 0.227, "formation_energy_eV_per_atom": -0.815, "structure_is_from": "the Materials Project"}], "energy_above_that_mixture_meV_per_atom": 89}, "structure": {"cell": {"a": 7.536}, "sites": [["Ca", "6b", 0, 0.5, 0.5], ["Pd", "8c", 0.1422, 0.1422, 0.1422], ["Si", "8c", 0.3181, 0.3181, 0.3181]], "relaxed_in": "r²SCAN", "before_relaxation": {"source": "a calculated one from the Alexandria database", "space_group": "I-43m", "cell": {"a": 7.583}, "sites": [["Ca", "6b", 0, 0.5, 0.5], ["Pd", "8c", 0.1426, 0.1426, 0.1426], ["Si", "8c", 0.3187, 0.3187, 0.3187]]}}, "notes_on_the_results": {"notes": ["Another structure of this formula, one from Alexandria in space group Immm, lies 71 meV per atom below the crystal. That structure has a formation energy of −0.813 eV per atom and 19.3 Å³ per atom, and is listed with 11 atoms in its primitive cell. On its own mesh of k-points, that structure's gap is zero in r²SCAN.", "No lower state came from starting with parallel or opposed spins."]}, "run_times": {"relaxation_and_ground_state": ["The learned potential PET-MAD, first guess at the structure, which DFT may not use (11 atoms): 11 s on 4 vCPUs (Intel Xeon).", "r²SCAN single point, 7 runs: from 11 s (11 atoms, 6×6×6 k-mesh, light settings) to 36 s (22 atoms, 108 k-points, spin-polarised, light settings) on 4 vCPUs (Intel Xeon), summing to 2.6 min.", "r²SCAN single point, 4 runs (spin-polarised, light settings): from 18 s to 33 s (both of those: 22 atoms, 108 k-points) on 16 vCPUs (Intel Xeon), summing to 95 s.", "r²SCAN relaxation (11 atoms, 6×6×6 k-mesh, 4 steps): 17 s on 4 vCPUs (Intel Xeon).", "r²SCAN single point with band energies (11 atoms, 6×6×6 k-mesh, bands at 50 k-points): 36 s on 4 vCPUs (Intel Xeon).", "Together these used 40 vCPU-minutes."]}}